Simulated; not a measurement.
{"formula": "LiBaYTe3", "space_group": "Cmcm", "property": "relaxed structure and formation energy", "method": {"name": "r²SCAN+rVV10", "program": "dft", "known_error": "On compounds with a large volume per atom in our tests, it missed measured formation enthalpies by 0.06 eV per atom and volumes by 1.7% on average. Its competing phases and elements may have used any of our builds. Put on one zero, their energies agreed within 0.13 meV per atom in nine of ten, but about one magnetic run in fifty ended in another state."}, "notes": ["A learned potential took the relaxation's first steps, and DFT finished it. No distortion of lower symmetry was looked for, except any that an order of spins or orbitals brings, so the crystal may be unstable against one.", "The values with spin–orbit coupling rest on a further run, with no atom moved. All the others leave it out.", "The hull is built from a list of measured and predicted phases of these elements, in the same method. Most of those were relaxed by a learned potential and then loosely by DFT, which in a few left the potential's cell as it was.", "In our tests the cohesive energies of 22 transition metals missed by 0.4 eV per atom on average, and a compound carries its elements' errors in proportion.", "A label such as Te1 counts that element's sites, in the structure's order.", "Our list of phases has no other structure of this formula, so none was compared.", "The gap in r²SCAN+rVV10 is typically 20 to 30% too narrow, by our tests.", "With spin–orbit coupling a gap in r²SCAN+rVV10 is usually too narrow, so it needn't be nearer the real one than the gap without."], "values": {"formation_energy_eV_per_atom": -1.747, "energy_above_hull_meV_per_atom": 0, "cohesive_energy_eV_per_atom": 4.36, "band_gap_eV": 1.23, "gap_is_direct": false, "least_direct_gap_eV": 1.44, "density_g_per_cm3": 5.33, "volume_Å3_per_atom": 31.98, "magnetic_order": "none", "formation_energy_with_spin_orbit_eV_per_atom": -1.739, "band_gap_with_spin_orbit_eV": 0.98, "least_direct_gap_with_spin_orbit_eV": 1.32, "dimensions_of_bonding": 3, "is_polar": false, "nearest_neighbours_Å": {"Li–Te": 2.72, "Y–Te": 3.06, "Ba–Te": 3.47}, "neighbours": {"Li": "4 Te (2 at 2.72 and 2 at 2.73 Å) [LiTe₄ tetrahedron]", "Ba": "8 Te (2 at 3.47, 4 at 3.58 and 2 at 3.88 Å)", "Y": "6 Te (2 at 3.06 and 4 at 3.11 Å) [YTe₆ octahedron, angles 87 to 93°]", "Te1": "2 Li at 2.72 Å (112° apart), 2 Y at 3.06 Å and 2 Ba at 3.47 Å", "Te2": "1 Li at 2.73 Å, 2 Y at 3.11 Å and 3 Ba (2 at 3.58 and 1 at 3.88 Å)"}, "shortest_distances_of_other_pairs_Å": {"Li–Y": 3.67, "Li–Ba": 3.99}, "lowest_mixture_of_other_formulas": [{"formula": "LiYTe2", "space_group": "R-3m", "share_of_atoms": 0.667, "formation_energy_eV_per_atom": -1.532, "structure_is_by_analogy": true}, {"formula": "BaTe", "space_group": "Fm-3m", "share_of_atoms": 0.333, "formation_energy_eV_per_atom": -2.114, "structure_is_from": "the Materials Project"}], "energy_above_that_mixture_meV_per_atom": -21}, "structure": {"cell": {"a": 4.524, "b": 14.853, "c": 11.422}, "sites": [["Li", "4c", 0, 0.4712, 0.25], ["Ba", "4c", 0, 0.75, 0.25], ["Y", "4a", 0, 0, 0], ["Te", "4c", 0, 0.0733, 0.25], ["Te", "8f", 0, 0.3631, 0.0564]], "relaxed_in": "r²SCAN+rVV10", "before_relaxation": {"source": "a calculated one, made by putting other elements into a structure from the Materials Project or the Crystallography Open Database and relaxing it with the learned potential PET-OMat", "space_group": "Cmcm", "cell": {"a": 4.534, "b": 15.123, "c": 11.548}, "sites": [["Li", "4c", 0, 0.4724, 0.25], ["Ba", "4c", 0, 0.7509, 0.25], ["Y", "4a", 0, 0, 0], ["Te", "4c", 0, 0.0732, 0.25], ["Te", "8f", 0, 0.3651, 0.0577]]}}, "notes_on_the_results": {"notes": ["Through its 4 Te, Li shares edges with 3 Ba and 4 Y, and corners with 2 Li (Li–Te–Li 112°) and 4 Ba. Through its 8 Te, Ba shares faces with 2 Ba, edges with 3 Li, 4 Ba and 6 Y, and corners with 4 Li and 4 Y. Through its 6 Te, Y shares edges with 4 Li, 6 Ba and 2 Y, and corners with 4 Ba and 2 Y (Y–Te–Y 138°).", "The formation energy is relative to bcc Li, bcc Ba, hcp Y (ferromagnetic in r²SCAN+rVV10, unlike the real metal; the moments lower that metal by about 40 meV per Y atom) and trigonal Te.", "The relaxed crystal is itself among the listed phases, one built by analogy with a form of BaYAgTe₃.", "No moments survive from a start with parallel spins.", "The band gap is indirect, from Γ to the zone-boundary point k = (0, 1, 0). The least direct gap lies at the zone-boundary point k = (0, 1, 0). Here k is in the reciprocal axes of the conventional cell."]}, "run_times": {"relaxation_and_ground_state": ["The learned potential PET-MAD, first guess at the structure, which DFT may not use (12 atoms): 11 s on 4 vCPUs (Intel Xeon).", "r²SCAN+rVV10 single point (12 atoms, 24 k-points, spin-polarised): 9 s on 16 vCPUs (AMD EPYC).", "r²SCAN+rVV10 single point (12 atoms, 120 k-points): 3 s on one H100 GPU.", "r²SCAN+rVV10 single point (12 atoms, 24 k-points): 11 s on 4 vCPUs (Intel Xeon 6975P-C).", "r²SCAN+rVV10 relaxation (12 atoms, 24 k-points, 5 steps): 14 s on 16 vCPUs (AMD EPYC).", "r²SCAN+rVV10 single point with band energies, 2 runs (12 atoms, 24 k-points): 5 s (bands at 49 k-points) and 6 s (bands at 8 k-points) on 16 vCPUs (AMD EPYC).", "r²SCAN+rVV10+SOC single point with band energies (12 atoms, 24 k-points, bands at 8 k-points): 24 s on 4 vCPUs (AMD EPYC 9R45).", "r²SCAN+rVV10+SOC single point with band energies (12 atoms, 24 k-points, with a search for the band edges over many further k-points): 14 s on 16 vCPUs (AMD EPYC).", "Together these used 16 vCPU-minutes and 3 s of an H100."]}}